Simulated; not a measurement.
{"formula": "BaYCu2O5", "space_group": "P4/mmm", "property": "Bader charges", "method": {"name": "r²SCAN, with Bader's analysis of the density", "program": "our DFT code", "known_error": "In our tests on over 100 crystals, our DFT code's and VASP's mean charges of an element differed by 0.01 e in the median, and by about 0.3 e at most, in perchlorates, where our DFT code's match a calculation with all the electrons."}, "notes": ["Sites are numbered by element in the order of the structure's list, and are given only where an element's atoms differ by 0.05 e or more.", "A Bader charge is not an oxidation state: in a salt it's usually smaller, and in an alloy it also counts how the atoms share the space.", "Our own script averages the atoms' charges, and gives any maximum of the density on a bond between two like atoms of a non-metal or metalloid to those atoms.", "Electrons between the atoms, as in an electride, count as an atom's unless the density has a maximum there.", "The remaining notes are on the crystal's structure and ground state.", "Without a U, r²SCAN can turn an insulating oxide or halide with moments into a metal.", "r²SCAN can give a metal moments that are too large, or that the real one lacks, and can choose the wrong order."], "caution": "The crystal's structure or ground state is in some doubt; see the notes after the results.", "values": {"mean_charges_e": {"Ba": 1.58, "Y": 2.25, "Cu": 1.22, "O": -1.25}, "charges_of_unlike_sites_e": {"O1": -1.21, "O2": -1.26}, "mean_basin_volumes_Å3": {"Ba": 21.2, "Y": 11.9, "Cu": 9.1, "O": 12.0}}, "structure": {"cell": {"a": 3.86, "c": 7.473}, "sites": [["Ba", "1a", 0, 0, 0], ["Y", "1b", 0, 0, 0.5], ["Cu", "2h", 0.5, 0.5, 0.2682], ["O", "1c", 0.5, 0.5, 0], ["O", "4i", 0, 0.5, 0.3111]], "relaxed_in": "r²SCAN", "starting_structure": "a calculated one from the Alexandria database"}, "ground_state": {"method": "r²SCAN", "program": "our DFT code", "energy_above_hull_meV_per_atom": 23, "magnetic_order": "antiferromagnetic"}, "notes_on_the_results": {"notes": ["The remaining notes are on the crystal's structure and ground state.", "The Cu ions lie on a symmetry axis and, by a rough count from the net moment, may have their d level partly filled, and no run started from a Jahn–Teller distortion that alternates from ion to ion. So r²SCAN could have missed a gap that needs such a distortion, or an order of the orbitals or charges."]}, "run_times": {"this_property": ["Our DFT code, r²SCAN single point with Bader charges (18 atoms, 400 k-points, spin-polarised): 23 s on 16 vCPUs (AMD EPYC)."]}}